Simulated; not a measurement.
{"material": "amorphous SiO₂/largely crystalline HfO₂ with an oxide layer of 75% Ba and 25% Pb", "family": "dipole layers between amorphous silica and largely crystalline hafnia", "design": {"dopant": "Pb", "codopant": "Ba", "share": 75}, "added_cations_1e14_per_cm2": {"Ba": 5.44, "Pb": 1.81}, "method": "Learned potentials made this structure. NEP89 quenched the two films, and PET-MAD relaxed them, and then, with every mass set to 25 u, melted the middle of the stack at 5000 K, held it at 3200 K for 4.5 ps, cooled it to 1400 K in 9 ps and then to 100 K, and relaxed it. r²SCAN at 500 eV (PAW, Γ point, dipole correction) then relaxed it for up to 12 steps, towards 0.12 eV/Å. Atoms tagged 0 stayed where the potentials put them, and those tagged 2 moved as one body. The undoped stacks' and crystalline oxides' values were calculated beforehand in the DFT code, with the same PAW files. A threshold shift is the vacuum step of a blank, which is the same stack with a layer of HfO₂, less this stack's.", "check_against_measurements": "This method missed its check: for six elements, differences between mean shifts were 0.32 V off, where 0.25 was allowed and predicting no change gives 0.44. That supports a large change's direction, and not its size. The other quantities are unchecked. No measured shift was compared for Ba. No measured shift was compared for Pb.", "limits": "There is no silicon channel, gate metal or fixed charge, and the layer was put at the interface by hand. The potentials have no explicit long-range electrostatics. PET-MAD's energies favour large dipoles more than r²SCAN's do, so it probably exaggerates differences between layers. The slab's free faces can set its gap. The melt's height is fixed by an assumed volume for each oxide, which the added thickness mostly repeats.", "note": "This is one small glass. Its step scatters from glass to glass by 0.6 to 1.2 V, depending on the layer, so only the mean of many is a prediction. A state's shares are as the DFT code divides it among the atoms, and another division would give other shares.", "zero_of_the_shifts": "The blank only adds HfO₂ to HfO₂, which should shift nothing, yet its vacuum step lies 0.26 ± 0.05 V from that of the stack with no layer, for an unknown cause. So the zero of these shifts is unsure by about that much, and those from the blank were mostly more negative than the measured ones.", "threshold_shift_of_all_cells_V": {"mean": -1.368, "standard_error": 0.085, "cells": 128, "mean_from_the_stack_with_no_layer": -1.103}, "r2SCAN": {"vacuum_step_hafnia_less_silica_eV": -0.82, "slab_gap_eV": 3.984, "highest_filled_state_shares": {"O": 0.9, "Si": 0.0, "Hf": 0.04, "Ba": 0.06, "Pb": 0.0}, "lowest_empty_state_shares": {"O": 0.4, "Si": 0.02, "Hf": 0.02, "Ba": 0.11, "Pb": 0.45}, "threshold_shift_V": -0.805, "largest_force_left_eV_per_angstrom": 0.105, "dopants": {"Ba": {"effective_coordination_number": 5.32, "oxygen_bond_angstrom": 2.671, "share_of_its_oxygens_on_Si": 0.32, "share_of_its_oxygens_on_Hf": 0.68}, "Pb": {"effective_coordination_number": 3.1, "oxygen_bond_angstrom": 2.329, "share_of_its_oxygens_on_Si": 0.57, "share_of_its_oxygens_on_Hf": 0.43}}, "Si_O_Si_bridges": 45, "oxygens_on_one_Si": 6, "O_O_bonds": 0}, "structure_from_the_learned_potentials": {"cell_angstrom": [10.5, 10.5, 30.0], "elements": "O Si O O O O O O O O O O O Si Si Si O O Si Si O O O O Si Si O Si Si O Si O Si O O O O Si O Si Si O O O Si O O O O O Si O O O O O O O Si O Si O Si O O Si Si Si Si O O O O Hf O O O Hf O O O Hf O O Hf O O Hf Hf O O Hf O O O O Hf O O O O Hf Hf O Hf O Hf Hf O Hf O O O Hf O O Hf O O Hf O O O Hf Hf O Hf O O O O Hf Hf O O Hf O O O O O Hf O O Ba Pb O Ba Ba Pb O O Ba O O O Ba Ba O O", "tags": "1001100011101111001100100000111001101100011111010110100111100001110011001211212221112211222111111221212222212112122211212211211122122112211122211111111111111111", "positions_angstrom": [[7.168, 8.694, 11.918], [8.002, 7.991, 6.279], [7.133, 3.147, 7.65], [7.952, 6.51, 9.705], [0.703, 4.511, 9.761], [8.863, 3.274, 5.742], [6.727, 7.056, 5.892], [1.797, 2.548, 8.729], [9.438, 7.406, 12.545], [0.51, 10.002, 14.099], [4.522, 5.446, 12.94], [3.029, 1.208, 6.815], [8.704, 0.343, 15.011], [6.026, 9.876, 12.221], [9.514, 3.081, 12.19], [2.179, 8.038, 11.462], [7.755, 9.486, 5.617], [6.931, 1.698, 5.393], [4.663, 4.696, 11.539], [1.829, 9.736, 13.126], [6.109, 5.636, 8.025], [7.339, 0.576, 7.753], [10.202, 2.504, 10.827], [2.779, 5.827, 8.63], [5.842, 5.8, 6.438], [6.678, 1.872, 8.52], [9.803, 2.257, 8.198], [6.895, 0.259, 6.194], [4.624, 8.974, 9.72], [10.326, 6.131, 14.732], [9.332, 6.019, 13.468], [10.271, 7.116, 8.41], [10.006, 3.238, 6.879], [1.386, 9.499, 11.535], [5.293, 3.177, 11.687], [5.298, 10.439, 6.197], [5.701, 5.501, 10.592], [6.637, 2.283, 11.581], [10.113, 4.796, 7.325], [2.876, 5.554, 7.031], [8.895, 7.682, 9.068], [7.046, 1.955, 10.059], [7.903, 3.082, 12.171], [5.21, 10.011, 10.814], [8.792, 8.697, 11.789], [9.993, 1.984, 13.336], [8.03, 8.326, 7.863], [3.185, 4.55, 10.849], [1.516, 6.285, 6.446], [3.752, 4.834, 16.699], [9.641, 0.407, 13.741], [4.183, 9.732, 8.362], [6.507, 0.926, 12.461], [0.881, 2.665, 6.23], [4.234, 6.1, 6.307], [9.249, 8.713, 10.242], [2.424, 8.142, 13.131], [3.439, 8.193, 10.485], [2.05, 5.385, 10.026], [3.01, 3.944, 6.837], [10.464, 6.344, 6.986], [6.355, 4.455, 5.622], [4.367, 0.51, 7.4], [9.843, 4.601, 12.69], [9.168, 10.145, 12.395], [6.35, 6.377, 9.424], [2.219, 2.569, 7.149], [7.271, 3.165, 6.037], [0.348, 2.938, 9.398], [5.705, 7.849, 9.35], [9.401, 7.14, 5.98], [5.075, 1.674, 8.303], [7.428, 6.905, 20.858], [9.181, 10.019, 24.179], [2.483, 9.728, 19.178], [0.432, 10.006, 20.587], [5.681, 8.555, 22.786], [9.307, 5.948, 20.469], [2.181, 0.778, 22.599], [2.182, 3.303, 22.788], [7.432, 0.812, 24.555], [7.354, 8.419, 19.211], [6.173, 1.432, 18.648], [0.613, 4.746, 20.592], [7.43, 7.436, 23.076], [3.93, 6.063, 24.547], [6.299, 4.406, 19.357], [2.781, 3.23, 17.15], [2.182, 10.02, 24.181], [3.932, 8.871, 24.607], [9.179, 0.772, 22.596], [5.823, 0.663, 20.443], [7.479, 1.973, 20.906], [9.338, 1.834, 18.833], [3.812, 8.534, 16.873], [1.975, 2.014, 18.765], [3.896, 8.274, 18.783], [3.932, 0.813, 24.551], [2.182, 8.553, 22.788], [5.547, 6.962, 18.916], [5.682, 6.029, 22.594], [2.242, 5.945, 20.516], [3.931, 2.188, 23.08], [9.181, 3.298, 22.791], [5.681, 4.772, 24.176], [7.428, 3.622, 24.606], [3.93, 7.439, 23.078], [7.497, 2.928, 18.807], [7.43, 8.87, 24.602], [0.383, 8.511, 19.137], [3.963, 1.476, 20.898], [0.433, 3.62, 24.606], [9.096, 9.608, 18.897], [5.682, 10.021, 24.179], [9.183, 8.55, 22.788], [0.429, 6.061, 24.556], [9.158, 0.506, 20.424], [3.877, 7.265, 20.956], [9.185, 6.022, 22.595], [2.111, 0.781, 20.41], [2.176, 6.027, 22.597], [3.932, 3.622, 24.605], [7.814, 5.964, 14.041], [0.261, 3.26, 19.284], [0.431, 7.433, 23.081], [7.465, 9.879, 20.742], [5.431, 5.741, 20.485], [4.053, 1.851, 16.273], [0.432, 8.869, 24.607], [7.431, 6.064, 24.547], [1.715, 2.769, 15.526], [2.181, 4.771, 24.179], [7.43, 2.185, 23.081], [0.411, 7.263, 20.928], [0.969, 4.195, 17.665], [0.432, 2.184, 23.08], [5.681, 3.305, 22.785], [9.218, 7.148, 18.895], [2.132, 7.056, 18.852], [7.54, 3.344, 16.908], [5.684, 0.779, 22.599], [9.181, 4.77, 24.179], [0.429, 0.81, 24.551], [0.447, 1.999, 20.958], [2.1, 0.01, 16.49], [3.44, 2.438, 14.119], [7.071, 8.48, 17.269], [9.737, 3.552, 15.667], [9.091, 8.314, 15.887], [5.673, 7.072, 13.93], [8.977, 4.332, 19.366], [2.851, 0.322, 13.638], [6.162, 5.491, 16.899], [5.355, 9.333, 13.554], [5.387, 9.484, 19.425], [1.537, 6.645, 10.958], [2.063, 6.62, 16.041], [6.146, 0.278, 16.285], [0.648, 8.602, 17.179], [3.72, 4.704, 20.27]]}, "structure_after_r2SCAN": {"cell_angstrom": [10.5, 10.5, 30.0], "elements": "O Si O O O O O O O O O O O Si Si Si O O Si Si O O O O Si Si O Si Si O Si O Si O O O O Si O Si Si O O O Si O O O O O Si O O O O O O O Si O Si O Si O O Si Si Si Si O O O O Hf O O O Hf O O O Hf O O Hf O O Hf Hf O O Hf O O O O Hf O O O O Hf Hf O Hf O Hf Hf O Hf O O O Hf O O Hf O O Hf O O O Hf Hf O Hf O O O O Hf Hf O O Hf O O O O O Hf O O Ba Pb O Ba Ba Pb O O Ba O O O Ba Ba O O", "tags": "1001100011101111001100100000111001101100011111010110100111100001110011001211212221112211222111111221212222212112122211212211211122122112211122211111111111111111", "positions_angstrom": [[7.182, 8.763, 11.937], [8.002, 7.991, 6.279], [7.133, 3.147, 7.65], [7.966, 6.486, 9.683], [0.712, 4.486, 9.757], [8.863, 3.274, 5.742], [6.727, 7.056, 5.892], [1.797, 2.548, 8.729], [9.388, 7.376, 12.623], [0.826, 10.071, 13.91], [4.477, 5.483, 13.003], [3.029, 1.208, 6.815], [9.104, 0.339, 15.016], [5.98, 9.862, 12.251], [9.565, 3.041, 12.146], [2.227, 7.983, 11.324], [7.755, 9.486, 5.617], [6.931, 1.698, 5.393], [4.672, 4.774, 11.589], [2.034, 9.802, 12.826], [6.109, 5.636, 8.025], [7.339, 0.576, 7.753], [10.206, 2.441, 10.777], [2.779, 5.827, 8.63], [5.842, 5.8, 6.438], [6.678, 1.872, 8.52], [9.803, 2.257, 8.198], [6.895, 0.259, 6.194], [4.639, 8.932, 9.686], [10.405, 5.928, 14.659], [9.331, 5.897, 13.453], [10.271, 7.116, 8.41], [10.006, 3.238, 6.879], [1.46, 9.451, 11.306], [5.377, 3.274, 11.677], [5.298, 10.439, 6.197], [5.671, 5.608, 10.622], [6.647, 2.287, 11.586], [10.113, 4.796, 7.325], [2.876, 5.554, 7.031], [8.895, 7.682, 9.068], [7.04, 1.947, 10.059], [7.961, 2.957, 12.214], [5.118, 9.92, 10.87], [8.801, 8.674, 11.826], [10.175, 1.985, 13.256], [8.03, 8.326, 7.863], [3.212, 4.55, 10.86], [1.516, 6.285, 6.446], [4.169, 4.425, 16.442], [9.913, 0.404, 13.673], [4.183, 9.732, 8.362], [6.413, 0.931, 12.452], [0.881, 2.665, 6.23], [4.234, 6.1, 6.307], [9.247, 8.679, 10.27], [2.59, 8.2, 12.949], [3.457, 8.037, 10.303], [2.066, 5.348, 10.024], [3.01, 3.944, 6.837], [10.464, 6.344, 6.986], [6.355, 4.455, 5.622], [4.367, 0.51, 7.4], [9.861, 4.582, 12.536], [9.271, 10.102, 12.427], [6.362, 6.393, 9.421], [2.219, 2.569, 7.149], [7.271, 3.165, 6.037], [0.349, 2.924, 9.383], [5.792, 7.895, 9.294], [9.401, 7.14, 5.98], [5.075, 1.674, 8.303], [7.832, 6.332, 20.524], [9.596, 9.39, 23.846], [2.995, 9.195, 18.817], [0.874, 9.416, 20.208], [6.096, 7.927, 22.453], [9.696, 5.4, 20.12], [2.596, 0.15, 22.266], [2.597, 2.675, 22.454], [7.847, 0.184, 24.222], [7.726, 7.884, 18.862], [6.527, 0.904, 18.383], [0.974, 4.151, 20.392], [7.845, 6.808, 22.742], [4.345, 5.434, 24.214], [6.766, 3.857, 19.112], [3.21, 2.851, 17.018], [2.597, 9.392, 23.847], [4.347, 8.242, 24.274], [9.594, 0.144, 22.263], [6.219, 0.061, 20.136], [7.906, 1.377, 20.583], [9.748, 1.292, 18.535], [4.235, 7.856, 16.479], [2.373, 1.479, 18.481], [4.314, 7.665, 18.42], [4.347, 0.184, 24.217], [2.597, 7.925, 22.455], [5.987, 6.39, 18.563], [6.097, 5.401, 22.261], [2.613, 5.347, 20.155], [4.346, 1.559, 22.747], [9.596, 2.67, 22.458], [6.096, 4.143, 23.843], [7.843, 2.994, 24.272], [4.345, 6.81, 22.744], [7.901, 2.362, 18.561], [7.845, 8.242, 24.269], [0.807, 7.948, 18.781], [4.379, 0.908, 20.586], [0.848, 2.991, 24.272], [9.511, 9.059, 18.524], [6.097, 9.393, 23.846], [9.598, 7.921, 22.454], [0.844, 5.432, 24.222], [9.589, -0.082, 20.085], [4.26, 6.645, 20.606], [9.6, 5.394, 22.262], [2.55, 0.201, 20.071], [2.591, 5.398, 22.264], [4.347, 2.993, 24.272], [7.846, 5.774, 14.055], [0.674, 2.699, 19.057], [0.846, 6.805, 22.748], [7.89, 9.3, 20.391], [5.824, 5.187, 20.145], [4.416, 1.508, 16.02], [0.847, 8.241, 24.274], [7.846, 5.435, 24.214], [2.049, 2.485, 15.416], [2.596, 4.142, 23.846], [7.845, 1.557, 22.748], [0.809, 6.677, 20.575], [1.474, 3.839, 17.6], [0.847, 1.556, 22.746], [6.096, 2.676, 22.452], [9.63, 6.6, 18.531], [2.521, 6.533, 18.525], [7.839, 2.715, 16.636], [6.099, 0.15, 22.265], [9.596, 4.142, 23.846], [0.844, 0.182, 24.218], [0.851, 1.379, 20.645], [2.714, -0.484, 16.145], [3.738, 2.367, 13.962], [7.376, 8.099, 16.954], [10.123, 3.318, 15.669], [9.47, 8.236, 15.717], [5.656, 7.14, 14.157], [9.417, 3.803, 18.952], [3.111, 0.403, 13.095], [6.611, 4.941, 16.508], [5.407, 9.352, 13.651], [5.76, 8.874, 19.175], [1.517, 6.598, 10.94], [2.347, 6.092, 15.717], [6.63, 0.221, 15.944], [1.135, 8.175, 16.846], [4.103, 4.15, 19.761]]}, "run_times": ["melt and quench of 2 cells with the learned potential PET-MAD, 64 runs (160 atoms): 2,989 to 5,808 s each on 4 vCPUs (AMD EPYC, Intel Xeon).", "r²SCAN relaxation, 128 runs (160 atoms): 133 to 1,210 s each on 16 vCPUs (AMD EPYC, Intel Xeon).", "HSE06 single point, 4 runs (160 atoms): 426 to 1,100 s each on 16 vCPUs (AMD EPYC, Intel Xeon)."]}